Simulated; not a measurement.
{"formula": "Ba2PdAu6Si", "space_group": "R-3m", "property": "optical response and colour of a metal", "method": {"name": "r²SCAN", "program": "dft", "known_error": "In our tests on 21 metals, its reflectance near 633 nm missed the measured one by 4 percentage points in the median, but by 19 to 28 in copper, TiN and AuAl₂, and in an earlier test by 38 in VN."}, "notes": ["The spectrum is that of independent particles, without local fields or spin–orbit coupling. The free electrons' damping isn't calculated, but taken as 0.1 eV. The transitions between bands are smeared by 0.1 eV, and their lifetimes, which would smooth peaks and dips, are left out.", "A reflectance is a flat surface's at normal incidence, and the colour is that of its mirror reflection in daylight. They and ε are means over polarisations. The film is free-standing and has that mean ε, and the sunlight is AM1.5G. The sphere is far smaller than the wavelength, and a value for a range is a mean over photon energy.", "r²SCAN puts the filled d bands of Au too high, so any transitions from them begin too low, in a true metal by some tenths of an eV.", "The lowest plasmon is taken as the first energy at which ε₁ rises through zero with an ε₂ under 2, or under 5 if that zero is sharp."], "structure": {"cell": {"a": 6.667, "c": 18.788}, "sites": [["Ba", "6c", 0, 0, 0.2823], ["Pd", "3a", 0, 0, 0], ["Au", "18h", 0.1444, 0.8556, 0.1102], ["Si", "3b", 0, 0, 0.5]], "relaxed_in": "r²SCAN", "starting_structure": "a calculated one from the Alexandria database"}, "values": {"unscreened_plasma_energy_of_free_electrons_eV": 3.9, "least_unscreened_plasma_energy_over_polarisations_eV": 3.17, "polarisation_of_plasmon_and_onset": "across c", "lowest_plasmon_eV": null, "interband_onset_eV": null, "reflectance_percent": {"450 nm": 48, "550 nm": 49, "633 nm": 50, "650 nm": 50}, "permittivity_at_633_nm": {"ε1": -1.4, "ε2": 14}, "interband_ε2": {"0.5 eV": 47, "0.75 eV": 27, "1 eV": 22, "1.25 eV": 22, "1.5 eV": 19, "2 eV": 14, "3 eV": 8.4, "5 eV": 5.5}, "plasmonic_quality_−ε1/ε2_at_633_nm": 0.09, "colour_CIELAB": {"L*": 76, "a*": 3, "b*": 2, "C*": 4}, "sunlight_absorbed_by_an_opaque_piece_percent": 44, "daylight_through_a_10_nm_film_percent": 35, "width_of_hyperbolic_range_eV": 0.0, "absorption_of_a_small_sphere_in_water_um2_per_um3": {"400 to 700 nm": 24, "700 to 1350 nm": 7.3}, "mean_interband_ε2_from_800_to_2500_nm": 25}, "ground_state": {"method": "r²SCAN", "program": "dft", "energy_above_hull_meV_per_atom": 70, "magnetic_order": "none"}, "notes_on_the_results": {"notes": ["The free electrons' plasma energy is 3.90 eV (4.2 across c and 3.2 along c). The plasmon is given for light polarised across c, where the crystal conducts best. That polarisation's ε₁ first rises through zero at 6.94 eV, but with an ε₂ of 2.8 that is too damped to count as a plasmon. With such a loss a zero counts only if its width is under a fifth of its energy, and this one's width is 2.32 eV. That polarisation has no plasmon up to 21 eV.", "For light polarised across c, the ε₂ of the transitions between bands is already over 1 at 0.3 eV, the lowest energy that is looked at, so no onset is given.", "At 633 nm, depending on the polarisation, it reflects 49% across c and 52% along c, a contrast of 3 points.", "The absorption of a small sphere of it in water has no strong, clear peak between 0.5 and 5 eV, but rises to 68 μm² per μm³ by 5 eV. The sphere's plasmon needs ε₁ near −3.5 and a small ε₂.", "From 4.00 eV to 6.93 eV, ε₁ is negative for one polarisation and positive for another. But to count as hyperbolic it has to be larger in size than ε₂ in both, and no such range is 0.05 eV wide. Within that stretch it comes nearest at 5.21 eV, where ε is −0.80 + 5.3i across c and 0.79 + 5.3i along c."]}, "run_times": {"this_property": ["r²SCAN single point with independent-particle optics (10 atoms, 320 k-points, 163 bands, k·p interpolation between the k-points): 3.2 min on 4 vCPUs (Intel Xeon)."]}}